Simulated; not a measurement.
{"formula": "C15H10BrNO2", "space_group": "Cc", "property": "relaxed structure and formation energy", "method": {"name": "r²SCAN+rVV10", "program": "dft", "known_error": "On molecular and organic crystals with hydrogen in our tests, none with a Hubbard U, it put 14 formation energies 0.1 eV per atom below their measured enthalpies, and made volumes 5% too small, on average. Its competing phases and elements may have used any of our builds. Put on one zero, their energies agreed within 0.13 meV per atom in nine of ten, but about one magnetic run in fifty ended in another state."}, "notes": ["The hull is built from a list of measured and predicted phases of these elements, in the same method. Most of those were relaxed by a learned potential and then loosely by DFT, which in a few left the potential's cell as it was.", "The formation energy leaves out zero-point energy, which matters with so much hydrogen.", "The cohesive energy is relative to free atoms, and not to free molecules.", "An organic compound can lie far above the hull and still keep, since its bonds change only over high barriers.", "The groups are judged by their atoms' distances, and leave out bonds to metals.", "A label such as C1 counts that element's sites, in the structure's order.", "The formation energy is relative to graphite, H₂ molecules, O₂ molecules, N₂ molecules and solid Br₂.", "Our list of phases has no other structure of this formula, so none was compared.", "In a crystal of molecules, the gap in r²SCAN+rVV10 was typically 35 to 45% narrower than by G₀W₀ in our tests."], "structure": {"cell": {"a": 24.704, "b": 6.565, "c": 7.62, "beta": 89.57}, "sites": [["C", "4a", 0, 0.088, 0], ["C", "4a", 0.0107, 0.3919, 0.8227], ["C", "4a", 0.0325, 0.2408, 0.9289], ["C", "4a", 0.1101, 0.2205, 0.1295], ["C", "4a", 0.132, 0.2628, 0.8455], ["C", "4a", 0.1785, 0.2529, 0.9371], ["C", "4a", 0.2352, 0.2543, 0.8901], ["C", "4a", 0.2534, 0.3625, 0.7424], ["C", "4a", 0.2727, 0.147, 0.9921], ["C", "4a", 0.3078, 0.3606, 0.6959], ["C", "4a", 0.3271, 0.1464, 0.9444], ["C", "4a", 0.3448, 0.2526, 0.7965], ["C", "4a", 0.423, 0.2676, 0.3506], ["C", "4a", 0.4452, 0.4139, 0.4614], ["C", "4a", 0.456, 0.1153, 0.2814], ["H", "4a", 0.0175, 0.0285, 0.5826], ["H", "4a", 0.0358, 0.5151, 0.7747], ["H", "4a", 0.225, 0.4502, 0.6661], ["H", "4a", 0.2591, 0.0635, 0.1069], ["H", "4a", 0.3211, 0.4458, 0.5815], ["H", "4a", 0.3557, 0.0615, 0.023], ["H", "4a", 0.3873, 0.254, 0.7608], ["H", "4a", 0.3803, 0.2727, 0.3187], ["H", "4a", 0.4199, 0.467, 0.0166], ["H", "4a", 0.4397, 0.0003, 0.1945], ["O", "4a", 0.0864, 0.2032, 0.2686], ["O", "4a", 0.165, 0.227, 0.1133], ["N", "4a", 0.0889, 0.2417, 0.9645], ["Br", "4a", 0.1218, 0.2652, 0.6046]], "relaxed_in": "r²SCAN+rVV10", "before_relaxation": {"source": "a measured one from the Crystallography Open Database", "space_group": "Cc", "cell": {"a": 25.171, "b": 6.816, "c": 7.736, "beta": 90}, "sites": [["C", "4a", 0, 0.0913, 0], ["C", "4a", 0.0092, 0.3921, 0.84], ["C", "4a", 0.031, 0.2433, 0.9384], ["C", "4a", 0.1083, 0.2233, 0.1373], ["C", "4a", 0.1285, 0.2601, 0.8584], ["C", "4a", 0.1731, 0.2529, 0.9436], ["C", "4a", 0.2302, 0.255, 0.9025], ["C", "4a", 0.2504, 0.3634, 0.7643], ["C", "4a", 0.2674, 0.1443, 0.9975], ["C", "4a", 0.3026, 0.3609, 0.7183], ["C", "4a", 0.3194, 0.1459, 0.9512], ["C", "4a", 0.3374, 0.2534, 0.8127], ["C", "4a", 0.4239, 0.2641, 0.3666], ["C", "4a", 0.4461, 0.4082, 0.464], ["C", "4a", 0.4558, 0.1125, 0.3034], ["H", "4a", 0.0151, 0.0095, 0.5644], ["H", "4a", 0.0303, 0.4939, 0.7992], ["H", "4a", 0.2271, 0.4409, 0.7007], ["H", "4a", 0.2563, 0.0702, 0.0918], ["H", "4a", 0.3142, 0.4322, 0.6231], ["H", "4a", 0.3435, 0.0722, 0.015], ["H", "4a", 0.3729, 0.2521, 0.7843], ["H", "4a", 0.3877, 0.2663, 0.3422], ["H", "4a", 0.4248, 0.4918, 0.0073], ["H", "4a", 0.4408, 0.014, 0.236], ["O", "4a", 0.0839, 0.2094, 0.2658], ["O", "4a", 0.1619, 0.2306, 0.1217], ["N", "4a", 0.0865, 0.2412, 0.9711], ["Br", "4a", 0.1196, 0.2625, 0.6188]]}}, "values": {"formation_energy_eV_per_atom": -0.085, "energy_above_hull_meV_per_atom": 282, "cohesive_energy_eV_per_atom": 5.29, "band_gap_eV": 3.07, "gap_is_direct": false, "least_direct_gap_eV": 3.1, "density_g_per_cm3": 1.7, "volume_Å3_per_atom": 10.65, "magnetic_order": "none", "covalent_groups_of_non_metals_per_formula_unit": {"C15H10BrNO2": 1}, "dimensions_of_bonding": 0, "is_polar": true, "nearest_neighbours_Å": {"C–H": 1.08, "C–O": 1.21, "C–C": 1.35, "C–N": 1.37, "C–Br": 1.85}, "neighbours": {"C1, C2, C8, C9, C10, C11, C12, C13, C14 and C15": "1 H at 1.08 to 1.09 Å and 2 C at 1.39 to 1.40 Å (C–C–C 119 to 121°)", "C3": "2 C at 1.39 Å and 1 N at 1.42 Å", "C4": "2 O at 1.21 and 1.36 Å and 1 N at 1.37 Å", "C5": "1 C at 1.35 Å, 1 N at 1.40 Å (C–C–N 108°) and 1 Br at 1.85 Å", "C6": "2 C at 1.35 and 1.44 Å and 1 O at 1.39 Å", "C7": "3 C (2 at 1.40 and 1 at 1.44 Å)", "H1, H2, H3, H4, H5, H6, H7, H8, H9 and H10": "1 C at 1.08 to 1.09 Å", "O1": "1 C at 1.21 Å", "O2": "2 C at 1.36 and 1.39 Å (109° apart)", "N": "3 C (1 at 1.37, 1 at 1.40 and 1 at 1.42 Å)", "Br": "1 C at 1.85 Å"}, "lowest_mixture_of_other_formulas": [{"formula": "C", "share_of_atoms": 0.5}, {"formula": "H2O", "space_group": "R-3", "share_of_atoms": 0.207, "formation_energy_eV_per_atom": -1.067, "structure_is_from": "the Materials Project"}, {"formula": "NH4Br", "space_group": "P-43m", "share_of_atoms": 0.207, "formation_energy_eV_per_atom": -0.6, "structure_is_from": "the Materials Project"}, {"formula": "CH4", "space_group": "I-43m", "share_of_atoms": 0.086, "formation_energy_eV_per_atom": -0.258, "structure_is_from": "the Materials Project"}], "energy_above_that_mixture_meV_per_atom": 282}, "measured": ["Measured at an unlisted temperature: a = 25.171 Å, b = 6.816 Å, c = 7.736 Å and β = 90.00° (Huang et al., The Journal of organic chemistry, 2015; COD 4036123). The relaxed volume is 6.9% smaller. In the measured cell, the relaxed fractional coordinates put every atom but H within 0.13 Å of its measured place, and every H within 0.31 Å. A measured place of H is often rough, above all where it was found with X-rays, which hardly see H and put it too near the atom that it is bonded to. One C atom's nearest C in the measured crystal lies at 1.30 Å, and in the relaxed one those two lie 1.35 Å apart. Either the calculation or the measurement may be at fault, since published coordinates are often much less sure than the cell."], "notes_on_the_results": {"notes": ["DFT reaches this structure both by itself and after a learned potential has taken the relaxation's first steps. No distortion of lower symmetry was looked for, except any that an order of spins or orbitals brings, so the crystal may be unstable against one.", "Its volume ends 7% smaller than in the measured structure from which it began. The calculation leaves out thermal and zero-point expansion.", "The strongest bonds, judged by their lengths, form separate C₁₅H₁₀O₂NBr groups, and the shortest contact between those is H–H at 2.17 Å. Between atoms other than H it is O–Br at 2.74 Å.", "No moments survive from a start with parallel spins.", "The band gap is indirect, from Γ to the zone-boundary point k = (0.5, 0.5, 0.5). The least direct gap lies at Γ. Here k is in the reciprocal axes of the conventional cell."]}, "run_times": {"relaxation_and_ground_state": ["The learned potential PET-MAD, first guess at the structure, which DFT may not use (58 atoms): 37 s on 4 vCPUs (AMD EPYC).", "r²SCAN+rVV10 single point, 2 runs (58 atoms, 15 k-points, spin-polarised): 15 s each on 16 vCPUs (AMD EPYC).", "r²SCAN+rVV10 relaxation, 5 runs (58 atoms): from 16 s (15 k-points, 5 steps) to 43 s (15 k-points, 11 steps) on 16 vCPUs (AMD EPYC), summing to 2.0 min.", "r²SCAN+rVV10 single point with band energies, 2 runs (58 atoms, 25 k-points): 17 s (bands at 18 k-points) and 28 s (bands at 48 k-points) on 16 vCPUs (AMD EPYC).", "Together these used 54 vCPU-minutes."]}}